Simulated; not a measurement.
{"formula": "SrTa2O6", "space_group": "C2/m", "property": "spin–orbit splittings at the band edges", "method": {"name": "r²SCAN with spin–orbit coupling", "program": "dft", "known_error": "In our tests on 11 semiconductors with no atom heavier than tellurium, r²SCAN's split-off energies were typically 5% under the measured ones (in Carrier and Wei, arXiv:cond-mat/0403409), while its gaps are usually too narrow, and its spin splittings have had only one test against measurement (Sakano et al., arXiv:1205.3005)."}, "notes": ["The bands, and so the gap, were made self-consistent with spin–orbit coupling, with no atom moved.", "The crystal has an inversion, which with time reversal keeps every level twofold, so no band's spins are split.", "Coordinates of k are in the reciprocal axes of the conventional cell.", "The remaining notes are on the crystal's structure and ground state.", "In a wide-gap oxide of Ti, V, Nb, Ta, Mo or W, the gap in r²SCAN is typically 0 to 15% below the measured edge of absorption, by our tests."], "structure": {"cell": {"a": 9.982, "b": 3.864, "c": 7.558, "beta": 114.86}, "sites": [["Sr", "2a", 0, 0, 0], ["Ta", "4i", 0.1762, 0, 0.6171], ["O", "4i", 0.0129, 0, 0.6752], ["O", "4i", 0.3005, 0, 0.4363], ["O", "4i", 0.3258, 0, 0.8604]], "relaxed_in": "r²SCAN", "starting_structure": "a calculated one from the Alexandria database"}, "values": {"r²SCAN_gap_without_the_coupling_eV": 4.7, "r²SCAN_gap_with_the_coupling_eV": 4.69, "valence_top_at": "zone-boundary point k = (1, 0, 0)", "conduction_bottom_at": "zone-boundary point k = (1, 0, 0)", "valence_spin_splitting_meV": 0, "valence_spin_splitting_coefficient_α_eV_Å": 0, "conduction_spin_splitting_meV": 0, "conduction_spin_splitting_coefficient_α_eV_Å": 0}, "measured": ["Measured on SrTa2O6 (orthorhombic, Pnma): band gap 4.4 eV.", "Measured on SrTa2O6 (phase not stated): band gap 4.4 eV (powder)."], "ground_state": {"method": "r²SCAN", "program": "dft", "energy_above_hull_meV_per_atom": 54, "magnetic_order": "none"}, "notes_on_the_results": {"notes": ["Without the coupling, neither edge is a threefold level that lies clear of the other bands, so no split-off energy is given.", "The remaining notes are on the crystal's structure and ground state.", "The crystal lies 54 meV per atom above another structure of this formula, a measured one (COD 1534928) in space group Pnma."]}, "run_times": {"this_property": ["r²SCAN+SOC single point with band energies (9 atoms, 72 k-points, with a search for the band edges over many further k-points): 6 s on 16 vCPUs (AMD EPYC)."]}}